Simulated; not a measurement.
{"formula": "MgSiAsP", "space_group": "I2_12_12_1", "property": "second-order optical susceptibility", "method": {"name": "r²SCAN perturbation theory to third order, for the electrons at low frequency with the ions held", "program": "The DFT code, with our own scripts for the figures over directions", "known_error": "In our tests on 17 crystals with gaps over 1.5 eV in r²SCAN, a main entry was typically 15% from the one measured with infrared light and at worst 3 times it, in NaNO₂, and small entries were far rougher."}, "notes": ["The response has local fields but no excitons, and keeps r²SCAN's own gap, which is about 1.6 eV on its k-mesh, though a mesh can miss the band edges.", "d is half of χ⁽²⁾, in Voigt's notation with x, y and z along a, b and c. Symmetry, and Kleinman's at low frequency, gives the entries that aren't listed, and all change sign in the inverted crystal.", "A powder's d is Kurtz and Perry's root mean square over orientations, which ignores phase matching. The largest d is a size, without its sign.", "The remaining notes are on the crystal's structure and ground state.", "The gap in r²SCAN is typically 20 to 30% too narrow, by our tests."], "values": {"powder_d_pm_per_V": 40.8, "largest_d_with_pump_and_harmonic_polarised_alike_pm_per_V": 55.8, "light_polarised_for_that_d": "at θ = 55° from z and φ = 45° from x", "d_pm_per_V": {"d14": -48.3}, "refractive_indices_for_light_polarised": {"along a": 2.839, "along b": 2.841, "along c": 2.908}, "miller_ratio_pm_per_V": 0.11}, "structure": {"cell": {"a": 5.78, "b": 5.853, "c": 10.44}, "sites": [["Mg", "4c", 0, 0.25, 0.1172], ["Si", "4c", 0, 0.25, 0.621], ["As", "4a", 0.2838, 0, 0.25], ["P", "4b", 0.25, 0.5452, 0]], "relaxed_in": "r²SCAN", "starting_structure": "a calculated one, made by putting other elements into a structure from the Materials Project or the Crystallography Open Database and relaxing it with the learned potential PET-OMat"}, "ground_state": {"method": "r²SCAN", "program": "dft", "energy_above_hull_meV_per_atom": 5, "magnetic_order": "none"}, "notes_on_the_results": {"notes": ["Miller's ratio is the powder's d over the cube of the mean linear susceptibility. The run bounds its own numerical error at 0.05 pm/V in an entry of d."]}, "run_times": {"this_property": ["r²SCAN DFPT Raman tensors and χ⁽²⁾ with their ground state (8 atoms, 4×4×4 k-mesh, 7×7×7 k-mesh for the density and further k-points of its own for the field's response): 2.2 min on 16 vCPUs (AMD EPYC)."]}}